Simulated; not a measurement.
{"fragment": "PF3", "formula": "PF3", "covered_by": "Si*, 12 in the cell, or 12.3 a nm²", "face": "CsCl-type RuSi(110)", "about": "Part of a network of reactions for the thermal atomic layer deposition of RuSi on itself. The slab was cut from the crystal at rev-vdW-DF2's lattice (a = 2.931 Å), and is 6.3 Å thick, with its lowest 50% of atoms held and Ru and Si outermost. In rev-vdW-DF2 it had the lowest surface energy of 8 endings of 5 low-index faces that aren't polar, each in its smallest cell, at chemical potentials midway between those of the film's equilibria with its two neighbouring solids. In rev-vdW-DF2's tests of this slab with Cl, CO and an adatom, a finer k-mesh than the energies' moved an energy of adsorption by up to 0.03 eV (1.5%), a wider cell (where the site was the same) by 0.02 eV (1.1%), and more held layers by 0.04 eV (2.2%), where the percentages are of those energies' mean size. The film is taken to be this form of the crystal, though it may grow in another, or be amorphous.", "method": "Plane-wave PAW DFT in our DFT code. rev-vdW-DF2 made the structures and vibrations, from starts that learned potentials proposed, and r²SCAN+rVV10, optB88-vdW and RPBE are single points on those structures. optB88-vdW is close kin to rev-vdW-DF2, so their agreement shows little. RPBE has no dispersion, so it binds large fragments too weakly, to the slab and to each other. A star marks what is adsorbed. Energies are electronic, with no zero-point energy unless they say so. PET-MAD ran with D3 dispersion. The slab is Ru32Si32, with its lowest 32 atoms held, in a cell of 0.97 nm² by 25 Å, with a dipole correction. Its k-mesh is 2×2 shifted for structures and 3×3 for energies, which are extrapolated from a Gaussian smearing of 0.2 eV. Each energy had a search for lower electronic states. rev-vdW-DF2's also tested for a magnet, and the other methods have spin only where it found one. In a bond or a structure the slab's atoms are marked (s) and the layer's (l), and z is from the slab's highest atom under the layer alone. Atoms count as bonded within 1.22 times the sum of their covalent radii plus 0.1 Å, and hollows of different stacking aren't told apart. Wavenumbers are with the slab held still, so by the reduced mass the stretch of a bond to one of its atoms is too low, by up to about half where that atom is much the lighter. The layer is held still too, so the stretch of a heavy atom's bond to one of its light atoms can be several times too low. The layer serves as the surface. Its atoms stay near their places in the lowest arrangement found in which all touch the slab, and none of the slab's moves by over about 1.8 Å. Each energy is taken against that layer alone. Whatever the equation names is added to the whole layer. Whether such a layer would form, or last at a process's temperature, isn't tested here.", "the_layer_alone_in_rev-vdW-DF2": {"copies_by_their_bonds": {"Si to 1 Ru and 1 Si": 8, "Si to 2 Ru and 1 Si": 3, "Si to 1 Ru": 1}, "contacts_of_bonding_length_between_copies": {"Si–Si": 17}}, "known_errors": ["Against 9 binding energies of H, O and small molecules on Ru, Rh and Ir, derived from measurements, the mean absolute error was 0.33 eV (29% of the mean size) in rev-vdW-DF2, 0.49 (43%) in r²SCAN+rVV10, 0.33 (29%) in optB88-vdW and 0.29 (25%) in RPBE. In rev-vdW-DF2, all of them were too strong. RPBE's error is mostly that of NH₃ and two alkanes, which it binds too weakly or not at all. In rev-vdW-DF2, 7 differences between them of over 0.2 eV (0.61 on average) were 25% off, and 100% had the right sign. So rev-vdW-DF2 missed our pass mark (0.2 eV and 25%, with differences under 50% off and 85% right in sign). Trends between faces are barely tested. No measured case had a halogen, a precursor or a large ligand, or was on Mo or a compound.", "That check is of clean faces. Among spectators only two values were checked, water's binding among O on Ru and CO's barrier to burning among O on Rh (with 0.44 of a layer, against the measured 0.5), and the mean absolute error was 0.18 eV (20% of the mean size) in rev-vdW-DF2, 0.33 (37%) in r²SCAN+rVV10, 0.18 (21%) in optB88-vdW and 0.27 (30%) in RPBE. These are too few for a pass.", "A lower arrangement may exist. A fragment that is no step's reactant has seldom had such a start.", "Of 161 random states and tops on covered faces, a search twice as long from another seed found one lower by over 0.1 eV for 29 (18%), by 1.12 eV at most, and only a higher one for 25. It found one for 1 of the 2 that had none.", "In 14 random cases with no spin in the narrower cells, VASP's r²SCAN+rVV10 gave the saddles' heights over their two ends within 0.008 eV of this program's on average (1.0% of their mean size), and 0.04 eV at worst."], "search": "The learned potential PET-MAD relaxed 112 starts, and then 64 changes to the lowest. Another learned potential relaxed the lowest again, with more starts. DFT relaxed 3 of the proposed structures.", "reaction": "PF3(g) → PF3*", "its_energy_eV": {"covered": {"rev-vdW-DF2": -0.42, "r²SCAN+rVV10": -0.75, "optB88-vdW": -0.49, "RPBE": 0.31, "range": "1.06 eV, 215% of their mean size (0.33 eV without RPBE)", "signs": "differ, but only by RPBE's"}, "clean": {"rev-vdW-DF2": -1.55, "r²SCAN+rVV10": -1.89, "optB88-vdW": -1.53, "RPBE": -0.98}}, "rise_from_the_clean_face_eV": {"rev-vdW-DF2": 1.14, "r²SCAN+rVV10": 1.14, "optB88-vdW": 1.04, "RPBE": 1.28, "range": "0.24 eV, 21% of their mean size (0.10 eV without RPBE)", "signs": "agree"}, "in_rev-vdW-DF2": {"bonded": "P to 2 Si", "bonded_on_the_clean_face": "P to 1 Ru", "bonds_to_the_slab_Å": {"P2–Si(l)": [2.27, 2.29]}, "own_bonds_Å": {"F1–P2": 1.72, "P2–F3": 1.71, "P2–F4": 1.59}, "bader_charge_e": -1.24, "bader_charges_e": {"F1": -0.8, "P2": 1.14, "F3": -0.81, "F4": -0.78}, "work_function_eV": {"the_layer_alone": 4.5, "with_it": 5.01}, "wavenumbers_cm-1": "45 93 144 156 159 175 394 445 464 476 583 818", "structure_Å": "F1 0.00 0.00 3.96; P2 0.60 -1.56 3.57; F3 1.27 -3.12 3.32; F4 0.61 -1.88 5.13; Si(l) 2.21 -0.61 2.28; Si(l) -1.10 -1.90 2.08"}, "run_times": ["a search for a fragment's layers with the learned potential PET-MAD (84 atoms): 1,604 s on 16 vCPUs (AMD EPYC).", "anneals by molecular dynamics, and relaxations with a learned potential, and not DFT (76 atoms): 107 s on one shared H100.", "relaxations with a learned potential, and not DFT, 2 runs (76 to 80 atoms): 1 to 20 s each on one shared H100.", "rev-vdW-DF2 relaxation of a slab in our DFT code, 8 runs (76 to 80 atoms): 33 to 135 s each on 16 vCPUs (AMD EPYC, Intel Xeon).", "rev-vdW-DF2 single point on a slab in our DFT code, with a search for lower electronic states, 4 runs (76 to 80 atoms): 64 to 381 s each on 16 vCPUs (AMD EPYC, Intel Xeon).", "a search for a fragment's poses with the learned potential PET-MAD (80 atoms): 564 s on 16 vCPUs (AMD EPYC).", "r²SCAN+rVV10 single point on a slab in our DFT code, with a search for lower electronic states, 2 runs (76 to 80 atoms): 120 to 227 s each on 16 vCPUs (AMD EPYC, Intel Xeon).", "optB88-vdW single point on a slab in our DFT code, with a search for lower electronic states, 2 runs (76 to 80 atoms): 27 to 60 s each on 16 vCPUs (AMD EPYC, Intel Xeon).", "RPBE single point on a slab in our DFT code, with a search for lower electronic states, 2 runs (76 to 80 atoms): 46 to 57 s each on 16 vCPUs (Intel Xeon).", "rev-vdW-DF2 force constants of an adsorbate by finite differences in our DFT code (80 atoms): 688 s on 16 vCPUs (Intel Xeon)."]}